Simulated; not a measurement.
{"fragment": "AlH(N(CH3)3)", "formula": "AlC3H10N", "face": "RuAl(110)", "about": "Part of a network of reactions for the thermal atomic layer deposition of RuAl on itself. The slab was cut from the crystal at rev-vdW-DF2's lattice (a = 2.993 Å), and is 6.3 Å thick, with its lowest 50% of atoms held and Al and Ru outermost. In rev-vdW-DF2 its surface energy is 42% above that of the lowest face that was tried, (100), at chemical potentials midway between those of the film's equilibria with its two neighbouring solids. In rev-vdW-DF2's tests of this slab with Cl, CO and an adatom, a finer k-mesh than the energies' moved an energy of adsorption by up to 0.007 eV (0.4%), a wider cell (where the site was the same) by 0.01 eV (0.6%), and more held layers by 0.05 eV (2.7%), where the percentages are of those energies' mean size. The clean slab has no moment in rev-vdW-DF2, but r²SCAN+rVV10 has a magnetic state that is 1 meV an atom lower, which isn't used.", "method": "Plane-wave PAW DFT. rev-vdW-DF2 made the structures and vibrations, from starts that learned potentials proposed, and r²SCAN+rVV10, optB88-vdW and RPBE are single points on those structures. optB88-vdW is close kin to rev-vdW-DF2, so their agreement shows little, and RPBE has no dispersion, so it binds large fragments too weakly. A star marks what is adsorbed. Each fragment is alone in its cell on a clean face, where a film that grows is crowded and rough. Energies are electronic, with no zero-point energy unless they say so. The slab is Al32Ru32, with its lowest 32 atoms held, in a cell of 1.01 nm² by 25 Å, with a dipole correction. Its k-mesh is 2×2 shifted for structures and 3×3 for energies, which are extrapolated from a Gaussian smearing of 0.2 eV. Each energy had a search for lower electronic states. rev-vdW-DF2's also tested for a magnet, and the other methods have spin only where it found one. Free molecules and solids were relaxed in rev-vdW-DF2 too, in cells and meshes of their own, and each method has one cutoff for them and the slab. Atoms count as bonded within 1.22 times the sum of their covalent radii plus 0.1 Å, and hollows of different stacking aren't told apart. Wavenumbers are with the slab held still, so by the reduced mass the stretch of a bond to one of its atoms is too low, by up to about half where that atom is much the lighter.", "search": "The learned potential PET-MAD relaxed 112 starts, which were made by docking it at random sites. It then tried 96 changes to the lowest. Another learned potential relaxed 144 more starts. DFT relaxed 5 of the proposed structures.", "known_errors": ["Against 9 binding energies of H, O and small molecules on Ru, Rh and Ir, derived from measurements, the mean absolute error was 0.33 eV (29% of the mean size) in rev-vdW-DF2, 0.49 (43%) in r²SCAN+rVV10, 0.33 (29%) in optB88-vdW and 0.29 (25%) in RPBE. In rev-vdW-DF2, all of them were too strong. RPBE's error is mostly that of NH₃ and two alkanes, which it binds too weakly or not at all. In rev-vdW-DF2, 7 differences between them of over 0.2 eV (0.61 on average) were 25% off, and 100% had the right sign. So rev-vdW-DF2 missed our pass mark (0.2 eV and 25%, with differences under 50% off and 85% right in sign). Trends between faces are barely tested. No measured case had a halogen, a precursor or a large ligand, or was on Mo or a compound.", "In all 26 whole reactions that were checked against tabulated enthalpies (of metal halides, carbonyls and RuO₄), all four methods put the way from the gaseous precursor to the film too far uphill, by a mean 1.6 to 1.9 eV a molecule (47% to 57% of the mean size). Their spread doesn't show this error, and how it's shared among the steps is unknown.", "A random 75 early fragments were searched again, about three times as hard and from another seed. In rev-vdW-DF2 that found a state over 0.1 eV lower (3% of a mean formation energy) in 6 of them, by at most 0.8 eV. The larger ones among them had had about 50 to 65 starts on PET-MAD, where later ones have 112."], "first_starts_that_became_something_else_on_PET-MAD": {"Al(N(CH3)3)* + H*": 7}, "formation_energy_eV": {"reaction": "Al(solid) + 3 CH4(g) + NH3(g) → AlH(N(CH3)3)* + 2.5 H2(g)", "rev-vdW-DF2": -0.18, "r²SCAN+rVV10": -0.19, "optB88-vdW": -0.24, "RPBE": 1.3, "range": "1.54 eV, 323% of their mean size (0.06 eV without RPBE)", "signs": "differ, but only by RPBE's"}, "in_rev-vdW-DF2": {"bonded": "Al to 2 Al and 2 Ru; H to 1 Ru", "bonds_to_the_slab_Å": {"Al1–Ru(s)": [2.36, 2.37], "Al1–Al(s)": [2.78, 2.8], "H15–Ru(s)": [1.69]}, "own_bonds_Å": {"Al1–N6": 2.03, "C2–N6": 1.49, "N6–C7": 1.49, "N6–C11": 1.49, "Al1–H15": 1.95}, "bader_charge_e": 1.19, "bader_charges_e": {"Al1": 1.63, "C2": 0.28, "N6": -1.16, "C7": 0.27, "C11": 0.28}, "work_function_eV": {"clean": 4.91, "with_it": 2.75}, "d_band_centre_of_the_bonded_atoms_when_clean_eV": -0.83, "largest_move_of_a_slab_atom_Å": 0.16, "wavenumbers_cm-1": "26 44 57 125 144 176 224 230 276 279 298 324 400 406 411 528 630 792 975 981 1036 1081 1083 1220 1226 1227 1393 1394 1424 1428 1433 1434 1450 1455 1461 1678 2926 2927 2931 3007 3010 3017 3037 3040 3044", "structure_Å": "Al1 0.00 0.00 1.79; C2 0.58 1.36 4.26; H3 0.46 1.48 5.35; H4 1.64 1.21 4.01; H5 0.23 2.26 3.73; N6 -0.21 0.19 3.80; C7 -1.65 0.40 4.08; H8 -2.22 -0.46 3.72; H9 -2.00 1.30 3.56; H10 -1.80 0.52 5.17; C11 0.28 -1.05 4.45; H12 -0.31 -1.91 4.09; H13 0.17 -0.97 5.55; H14 1.33 -1.21 4.20; H15 -1.12 -1.60 1.76; Al(s) 1.72 -1.26 -0.03; Al(s) -1.72 1.17 -0.05; Ru(s) 0.93 1.26 0.02; Ru(s) -0.93 -1.37 0.09"}, "run_times": ["a search for a fragment's poses with the learned potential PET-MAD (79 atoms): 608 s on 16 vCPUs (Intel Xeon).", "relaxations with a learned potential, and not DFT (79 atoms): 20 s on one shared H100.", "rev-vdW-DF2 relaxation of a slab, 6 runs (64 to 79 atoms): 22 to 303 s each on 16 vCPUs (AMD EPYC, Intel Xeon).", "rev-vdW-DF2 single point on a slab, with a search for lower electronic states, 3 runs (64 to 79 atoms): 15 to 615 s each on 16 vCPUs (AMD EPYC, Intel Xeon).", "r²SCAN+rVV10 single point on a slab, with a search for lower electronic states, 2 runs (64 to 79 atoms): 202 to 243 s each on 16 vCPUs (Intel Xeon).", "optB88-vdW single point on a slab, with a search for lower electronic states, 2 runs (64 to 79 atoms): 29 to 39 s each on 16 vCPUs (AMD EPYC).", "RPBE single point on a slab, with a search for lower electronic states, 2 runs (64 to 79 atoms): 24 to 34 s each on 16 vCPUs (AMD EPYC).", "rev-vdW-DF2 force constants of an adsorbate by finite differences in the DFT code, 3 runs (79 atoms): 319 to 643 s each on 16 vCPUs (AMD EPYC, Intel Xeon)."]}